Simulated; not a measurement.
{"formula": "Ce7Ni3", "space_group": "P6_3mc", "property": "a calculation that gave no result", "of": "relaxed structure and ground state", "method": {"name": "BEEF-vdW", "program": "VASP 6.6.1", "in_general": "The crystal is relaxed with density functional theory in VASP, a plane-wave PAW code, using BEEF-vdW, a nonlocal van der Waals functional that was trained on molecules, solids and surfaces, with spin. DFT starts from a learned potential's guess (PET-MAD or PET-OMat) where that lies near the starting structure, and from the starting structure too where the guess goes far. A few collinear magnetic orders are tried wherever a moment survives, and the relaxation keeps the starting symmetry unless such an order lowers it. All this is at 0 K, for perfectly ordered crystals, without zero-point energy, spin–orbit coupling or a Hubbard U. VASP gives the energies, forces and stresses, and our own optimiser moves the atoms and the cell, with the stress corrected for the finite cutoff."}, "notes": ["Its times may leave out other runs that it had begun."], "structure": {"relaxed_in": null, "starting_structure": "a measured one from the Crystallography Open Database", "before_relaxation": {"space_group": "P6_3mc", "cell": {"a": 9.92, "c": 6.33}, "sites": [["Ce", "2b", "1/3", "2/3", 0], ["Ce", "6c", 0.125, 0.875, 0.2112], ["Ce", "6c", 0.4609, 0.5391, 0.5123], ["Ni", "6c", 0.1882, 0.8118, 0.7608]]}}, "notes_on_the_results": {"notes": ["The electrons did not reach self-consistency."]}, "run_times": {"this_calculation": ["VASP, BEEF-vdW single point, with its SCF unconverged, 3 runs (20 atoms, 12 k-points, spin-polarised, light settings): 34 to 77 min each on 32 vCPUs, summing to 2.7 h.", "VASP, check of an input that wasn't run, unfinished, 3 runs: 1 to 3 s each on 32 vCPUs, summing to 6 s.", "VASP, BEEF-vdW single point (20 atoms, 12 k-points, spin-polarised, light settings): 35 min on 32 vCPUs (Intel Xeon).", "The learned potential PET-OMat, finite-difference Hessian to precondition DFT's relaxation (20 atoms): 10 s on 4 vCPUs (AMD EPYC).", "VASP, BEEF-vdW relaxation, with its SCF unconverged, 2 runs (20 atoms, 80 k-points, spin-polarised): 5.8 h each on 32 vCPUs.", "Together these used 480 vCPU-hours."]}}